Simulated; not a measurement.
{"reaction": "Co(dmp)3 → Co(dmp)2 + dmp", "what": "Loss of dmp from tris(3-dimethylaminopropyl)cobalt as a radical, in the gas", "ligands": {"dmp": "3-dimethylaminopropyl"}, "about": "Each species is calculated as one uncharged molecule in vacuum, in its lowest form found, whatever its form in a real solid, liquid or vapour. Molecules are chosen to fill series, and some have never been made.", "series": ["Loss of dmp from M(dmp)3 as a radical, in the gas", "Loss of X from CoX3 as a radical, in the gas"], "method": {"program": "The DFT code, in Gaussian basis sets, with all electrons and scalar relativity (X2C).", "structures": "Shapes, conformers and spins were searched with the learned potential OrbMol-v2. The lowest few of each spin were then relaxed in PBE0-D3(BJ), which also gave the harmonic vibrations. That used x2c-TZVPPall on C and H, and the energies' basis on other atoms.", "energies": "Single points on those structures, each with a search for lower electronic states, in x2c-TZVPPall (quadruple zeta from K on) with added diffuse functions, and with no counterpoise correction. Open shells are unrestricted, and so is a singlet where that lowers it. Each species has the spin that is lowest in ωB97M-V, which is the main method. ωB97M(2) is a double hybrid. Its second-order term can fail badly for a partly filled d shell, above all in the first row.", "thermal_terms": "An ideal gas at 1 bar, of rigid rotors with PBE0-D3(BJ)'s unscaled harmonic vibrations. The entropy of modes under about 100 cm⁻¹ is damped by Grimme's formula. Only one conformer counts, so entropies and free energies of floppy molecules are rough. All the methods share these terms, and the spin–orbit shift.", "charges_and_bond_orders": "Intrinsic charges and spin populations come from the DFT code's own form of intrinsic atomic orbitals, and bond orders are Wiberg–Mayer indices in similar orbitals.", "spin_orbit_coupling": "Only degenerate radicals' first-order lowering is counted, from their PBE0 orbitals, or for a free atom from the DFT code's built-in PBE atom."}, "check_against_measurements": "This reaction counts as unchecked, as the check had too few cases like it. On 30 measured transition metals' bond enthalpies (nearly all to F, Cl or methyl, and none of them to Zr or Hf), ωB97M-V is off by a mean of 18 kJ/mol (4.8%), and passes the marks that were set beforehand.", "check_of_the_search": "Of 139 random reactions that were searched again, with 2.5 times the effort and other random starts, 0 of 263 species and 2 of 32 saddles came out over 4 kJ/mol lower. The largest fall in a barrier was 41 kJ/mol (13%). The reaction enthalpies moved by a mean of 0.1 kJ/mol (0.04%). That leaves out 1 whose repeat hadn't ended.", "doubts": ["Some of these results are doubtful; see the notes after them."], "products_less_reactants": {"enthalpy_at_298_K_kJ_per_mol": {"ωB97M-V": 117.1, "PBE0-D3(BJ)": 102.5, "r²SCAN-D4": 127.7, "ωB97M(2)": 197.3}, "agreement": "The 4 values agree on its sign. They span 95 kJ/mol, or 81% of ωB97M-V's.", "its_parts_kJ_per_mol": {"ωB97M-V electronic energy": 135.8, "spin–orbit shift": 0.0, "PBE0-D3(BJ) zero-point energy": -23.3, "heating to 298 K": 4.6}, "PBE0-D3(BJ)_entropy_at_298_K_J_per_mol_K": 241, "ωB97M-V_Gibbs_energy_at_1_bar_kJ_per_mol": {"298 K": 45, "500 K": -5, "700 K": -54}, "D3(BJ)_dispersion's_part_of_PBE0's_value_kJ_per_mol": 50.0}, "the_broken_bond_in_PBE0-D3(BJ)": {"ligand": "dmp", "binds": "by 2 of its 2 possible donor atoms", "distances_Å": {"Co–C": 1.926, "Co–N": 2.489}, "sum_of_those_bonds'_orders": 0.88, "ligand's_intrinsic_charge_e": -0.28, "ligand's_Bader_charge_e": -0.28, "electronic_energy_to_part_the_unrelaxed_fragments_kJ_per_mol": 288, "their_relaxation_afterwards_kJ_per_mol": {"the rest": -114, "the ligand": -52}}, "ceilings_on_the_rate": {"method": "A rough ceiling, as no path was searched: the equilibrium constant, times the rate at which the two products would rejoin if every collision of hard spheres 5 Å across did so, and at most kT/h. A barrier to rejoining, a change of spin or the need to line up makes the real rate lower, perhaps by powers of ten. It's the forward rate alone, in the high-pressure limit, so a small molecule at a reactor's pressure can be far slower, and a surface far faster. The rates aren't checked against measurements, and an error of 10 kJ/mol changes one 8-fold at 300 °C. The methods share their entropies, whose error can be tenfold too, and isn't in the spread.", "200 °C": {"log10_of_the_rate_per_s": {"ωB97M-V": 9.5, "PBE0-D3(BJ)": 11.1, "r²SCAN-D4": 8.3, "ωB97M(2)": 0.6}, "spread_across_methods_in_powers_of_ten": 10.5, "in_ωB97M-V": {"set_by": "the products' parting", "ΔH_kJ_per_mol": 117, "log10_of_the_prefactor_of_exp(−ΔH/RT)_per_s": 22.4}}, "300 °C": {"log10_of_the_rate_per_s": {"ωB97M-V": 11.7, "PBE0-D3(BJ)": 13.1, "r²SCAN-D4": 10.8, "ωB97M(2)": 4.4}, "spread_across_methods_in_powers_of_ten": 8.6, "in_ωB97M-V": {"set_by": "the products' parting", "ΔH_kJ_per_mol": 117, "log10_of_the_prefactor_of_exp(−ΔH/RT)_per_s": 22.4}}, "400 °C": {"log10_of_the_rate_per_s": {"ωB97M-V": 13.1, "PBE0-D3(BJ)": 13.1, "r²SCAN-D4": 12.5, "ωB97M(2)": 7.1}, "spread_across_methods_in_powers_of_ten": 6.1, "at the cap that kT/h sets": ["ωB97M-V", "PBE0-D3(BJ)"]}}, "species": [{"species": "Co(dmp)3", "name": "tris(3-dimethylaminopropyl)cobalt", "formula": "C15H36CoN3", "spin": "singlet", "spins_tried": ["singlet", "triplet", "quintet"], "electronic_energies_of_other_low_spins_over_this_one_kJ_per_mol": {"triplet": {"ωB97M-V": 0.9, "PBE0-D3(BJ)": -19.8, "r²SCAN-D4": 14.3, "ωB97M(2)": 104.9}}, "starts_relaxed": {"by the learned potential": 82, "by DFT, until clearly higher": 8}, "in_PBE0-D3(BJ)": {"bonds_to_the_centre": [{"ligand": "dmp", "count": 1, "binds": "by 2 of its 2 possible donor atoms", "distances_Å": {"Co–C": 1.92, "Co–N": 2.423}, "sum_of_those_bonds'_orders": 0.91, "ligand's_intrinsic_charge_e": -0.27}, {"ligand": "dmp", "count": 1, "binds": "by 2 of its 2 possible donor atoms", "distances_Å": {"Co–C": 1.932, "Co–N": 2.427}, "sum_of_those_bonds'_orders": 0.89, "ligand's_intrinsic_charge_e": -0.28}, {"ligand": "dmp", "count": 1, "binds": "by 2 of its 2 possible donor atoms", "distances_Å": {"Co–C": 1.926, "Co–N": 2.489}, "sum_of_those_bonds'_orders": 0.88, "ligand's_intrinsic_charge_e": -0.28}], "angles_degrees": {"C–Co–C": [88, 89, 91], "C–Co–N": [82, 83, 90, 93, 97, 170, 171, 172], "N–Co–N": [92, 93, 100]}, "centre's_charge_e": {"intrinsic": 0.82, "Bader": 0.84}, "dipole_moment_D": 4.84, "highest_filled_level_eV": -5.26, "orbital_gap_eV": 4.92, "zero_point_energy_kJ_per_mol": 1334.1, "entropy_at_298_K_J_per_mol_K": 634, "strongest_harmonic_infrared_bands_[cm⁻¹,km/mol]": [[2981, 291], [2987, 302], [3011, 245], [3030, 135], [3087, 134]], "atoms_Å": "Co 0.000 0.000 0.000; C 0.701 1.571 -0.852; C 1.229 1.248 -2.239; C 0.227 0.400 -2.983; N -0.048 -0.856 -2.267; C -1.291 -1.417 -2.777; C 1.009 -1.814 -2.570; H -0.096 2.323 -0.934; H 1.490 2.030 -0.253; H 2.186 0.722 -2.168; H 1.429 2.150 -2.833; H 0.546 0.172 -4.012; H -0.714 0.949 -3.054; H -1.250 -1.541 -3.870; H -2.126 -0.765 -2.538; H -1.481 -2.393 -2.337; H 1.980 -1.419 -2.287; H 1.025 -2.045 -3.645; H 0.845 -2.741 -2.023; C -0.038 0.905 1.706; C -1.451 1.282 2.119; C -2.185 1.850 0.932; N -2.250 0.890 -0.181; C -2.706 1.623 -1.355; C -3.237 -0.138 0.114; H 0.442 0.319 2.496; H 0.554 1.822 1.621; H -1.463 2.033 2.920; H -1.999 0.424 2.519; H -3.205 2.182 1.186; H -1.639 2.724 0.569; H -1.965 2.367 -1.643; H -3.655 2.139 -1.148; H -2.872 0.952 -2.195; H -4.237 0.298 0.262; H -3.291 -0.850 -0.709; H -2.961 -0.676 1.015; C 1.802 -0.541 0.408; C 1.865 -1.702 1.387; C 0.855 -2.756 1.009; N -0.514 -2.221 0.999; C -1.370 -3.170 0.305; C -0.994 -2.125 2.373; H 2.362 0.308 0.810; H 2.317 -0.835 -0.515; H 2.857 -2.171 1.410; H 1.679 -1.360 2.409; H 0.900 -3.636 1.671; H 1.077 -3.106 -0.001; H -0.992 -3.346 -0.699; H -1.401 -4.138 0.828; H -2.389 -2.789 0.236; H -2.037 -1.812 2.386; H -0.412 -1.402 2.936; H -0.929 -3.103 2.875"}}, {"species": "Co(dmp)2", "name": "bis(3-dimethylaminopropyl)cobalt", "formula": "C10H24CoN2", "spin": "doublet", "⟨S²⟩_in_ωB97M-V": 0.779, "spins_tried": ["doublet", "quartet"], "electronic_energies_of_other_low_spins_over_this_one_kJ_per_mol": {"quartet": {"ωB97M-V": 4.9, "PBE0-D3(BJ)": -7.1, "r²SCAN-D4": 24.9, "ωB97M(2)": 56.4}}, "starts_relaxed": {"by the learned potential": 66, "by DFT, until clearly higher": 4}, "in_PBE0-D3(BJ)": {"bonds_to_the_centre": [{"ligand": "dmp", "count": 2, "binds": "by 2 of its 2 possible donor atoms", "distances_Å": {"Co–C": 2.014, "Co–N": 2.0}, "sum_of_those_bonds'_orders": 0.85, "ligand's_intrinsic_charge_e": -0.4}], "angles_degrees": {"C–Co–C": [179], "C–Co–N": [85, 86, 94], "N–Co–N": [177]}, "centre's_charge_e": {"intrinsic": 0.8, "Bader": 0.81}, "centre's_intrinsic_spin_population": 1.1, "dipole_moment_D": 0.1, "highest_filled_level_eV": -4.67, "orbital_gap_eV": 4.45, "zero_point_energy_kJ_per_mol": 884.2, "entropy_at_298_K_J_per_mol_K": 506, "strongest_harmonic_infrared_bands_[cm⁻¹,km/mol]": [[1494, 64], [3007, 267], [3013, 319], [3037, 100], [3084, 75]], "atoms_Å": "Co 0.000 0.000 0.000; C -0.291 -1.727 0.995; C 0.382 -2.862 0.239; C 0.255 -2.543 -1.230; N 0.698 -1.152 -1.479; C 0.272 -0.758 -2.822; C 2.161 -1.078 -1.411; H -1.382 -1.874 0.953; H -0.028 -1.750 2.059; H 1.439 -2.943 0.515; H -0.047 -3.856 0.422; H -0.799 -2.589 -1.513; H 0.809 -3.228 -1.888; H 0.634 0.242 -3.048; H -0.817 -0.755 -2.870; H 0.660 -1.461 -3.569; H 2.500 -1.356 -0.415; H 2.477 -0.058 -1.612; H 2.614 -1.755 -2.148; C 0.314 1.728 -0.985; C 0.180 2.893 -0.016; C -0.888 2.511 0.978; N -0.613 1.157 1.512; C 0.498 1.218 2.466; C -1.806 0.678 2.212; H -0.517 1.773 -1.707; H 1.231 1.812 -1.580; H 1.125 3.080 0.504; H -0.096 3.849 -0.480; H -1.850 2.451 0.461; H -1.000 3.219 1.812; H 1.400 1.562 1.965; H 0.682 0.223 2.865; H 0.260 1.905 3.290; H -2.100 1.386 2.997; H -2.625 0.575 1.501; H -1.608 -0.292 2.660"}}, {"species": "dmp", "name": "3-dimethylaminopropyl radical", "formula": "C5H12N", "smiles": "[CH2]CCN(C)C", "spin": "doublet", "⟨S²⟩_in_ωB97M-V": 0.753}], "notes_on_the_results": {"doubts": ["The reaction energy by ωB97M(2) lies 70 kJ/mol outside the range of ωB97M-V, PBE0-D3(BJ) and r²SCAN-D4. Either side may be wrong, as where one determinant describes a species badly.", "The methods disagree on the spin of Co(dmp)3: the triplet is lower in PBE0-D3(BJ). Every value is for the singlet.", "The methods disagree on the spin of Co(dmp)2: the quartet is lower in PBE0-D3(BJ). Every value is for the doublet."]}, "run_times": ["search over shapes, conformers and spins, with the learned potential OrbMol-v2, 3 runs (18 to 55 atoms): 28 to 1,355 s each on 4 vCPUs (AMD EPYC).", "PBE0-D3(BJ) relaxations and vibrations, in the DFT code (55 atoms): 6,680 s on 32 vCPUs (AMD EPYC).", "single points in four functionals, with PBE0's charges and bond orders, in the DFT code, 2 runs (55 atoms): 1,421 to 1,681 s each on 32 vCPUs (AMD EPYC).", "PBE0-D3(BJ) relaxations and vibrations, in the DFT code (37 atoms): 4,352 s on 16 vCPUs (Intel Xeon).", "single points in four functionals, with PBE0's charges and bond orders, in the DFT code, 2 runs (37 atoms): 738 to 1,196 s each on 16 vCPUs (AMD EPYC).", "PBE0-D3(BJ) relaxations and vibrations, in the DFT code (18 atoms): 72 s on 8 vCPUs (AMD EPYC).", "single points in four functionals, with PBE0's charges and bond orders, in the DFT code (18 atoms): 45 s on 8 vCPUs (AMD EPYC).", "PBE0-D3(BJ) single points of the two unrelaxed fragments, in the DFT code (37 atoms): 46 s on 16 vCPUs (AMD EPYC)."]}